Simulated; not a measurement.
{"formula": "RbTaO3", "space_group": "C2/m", "property": "point defect", "of": {"defect": "Mo on Ta's site", "site": ["Ta", "4i", 0.2604, 0, 0.6959]}, "method": {"name": "r²SCAN supercell at one k-point, searched from several starting structures in PBEsol, relaxed in VASP, given its energies by single points in our DFT code, corrected for its size, and set against HSE06's band edges", "program": "VASP 6.6.1 for the supercells' structures, with our DFT code for their energies, our DFT code for the band edges and the permittivity, and pydefect 0.10.1 for the correction", "known_error": "Twenty donors' levels were 0.15 eV from measured ones on average, but the seven deeper than 0.1 eV were 0.4 off and the worst 1.4; formation energies were 0.5 eV off for Schottky and Frenkel pairs, nearly all in halides, and a like calculation of neutral oxygen vacancies was 0.8 eV off. All those tests but the oxygen vacancies' had VASP's energies for the supercells, and not our DFT code's. The cells weren't relaxed again in our DFT code, which would usually change the energies only slightly. A capture's relaxation and emission peak are more sensitive to that."}, "notes": ["Charges from +1 to −1 were calculated, in a supercell of 60 atoms whose images lie 9.6 Å apart. There, at one mean-value k-point, away from Γ, VASP relaxed twelve defect structures with PBEsol, and then, with r²SCAN, the best at each charge that the defect held. A relaxation stops, often at its first step in the second functional, once it is predicted to gain under 4 meV more in the first or 8 meV in the second, and that gain is counted. One that runs out of steps may have up to 50 meV left. The size correction (after Kumagai and Oba) uses a static permittivity of 8 to 22 by axis. Of two sites it is on the one that is lowest at a charge of +1, by 0.17 eV in PBEsol. Its other charges were started only there, and on another site its levels may differ.", "Where Mo has a partly filled d or f shell, its levels are less sure, since r²SCAN misplaces such a shell.", "Each charge's spin was chosen at a k-point that splits degenerate levels, and in PBEsol unless another came close there, so a higher one may be the true one. Only the nearest neighbours are listed, so longer bonds may be left out. In such a compound of Ta, HSE06's gap may be too wide as well as too narrow, and the levels' depths err with it. The edges' error also passes into the formation energies of charged states, and of those with a shallow or localised carrier.", "The remaining notes are on the crystal's structure and ground state.", "In a wide-gap oxide of Ti, V, Nb, Ta, Mo or W, the gap in r²SCAN is typically 0 to 15% below the measured edge of absorption, by our tests."], "caution": "Some of these results are doubtful; see the notes after them.", "values": {"host_band_gap_eV": 5.13, "stable_charges": [1, 0, -1], "transition_levels": [{"charges": "+1/0", "above_valence_band_eV": 3.18, "below_conduction_band_eV": 1.95}, {"charges": "0/-1", "above_valence_band_eV": 4.18, "below_conduction_band_eV": 0.95}], "formation_energy_with_fermi_level_at_valence_band_top_eV": {"+1": -2.47, "0": 0.71, "-1": 4.89}, "formation_energy_with_fermi_level_in_mid_gap_eV": 0.09, "growth_for_these_energies": {"favours_the_defect": "most", "chemical_potentials_from_elements_at_0_K_eV": {"Mo": 0.0, "Ta": -3.06}, "in_equilibrium_with": ["elemental Mo", "solid Rb₃Ta₅O₁₄ from the Materials Project", "solid Rb₂MoO₄ from the Materials Project"]}, "unpaired_electrons": {"+1": 0, "0": 1, "-1": 2}, "capture_of_a_carrier": {"charge_before": 0, "captures": "hole", "zero_phonon_line_eV": 3.18, "relaxation_energy_eV": 1.02, "mean_phonon_energy_meV": 87, "huang_rhys_factor": 11.6, "classical_barrier_to_nonradiative_capture_eV": 1.16, "emission_peak_if_radiative_eV": 2.17, "emission_width_at_300_K_eV": 0.73}}, "structure": {"cell": {"a": 9.614, "b": 8.52, "c": 8.169, "beta": 95.06}, "sites": [["Rb", "4g", 0, 0.234, 0], ["Rb", "4i", 0.3382, 0, 0.2608], ["Ta", "4h", 0, 0.1894, 0.5], ["Ta", "4i", 0.2604, 0, 0.6959], ["O", "4i", 0.1227, 0, 0.448], ["O", "4i", 0.3315, 0, 0.909], ["O", "8j", 0.1135, 0.34, 0.3977], ["O", "8j", 0.1197, 0.1672, 0.7111]], "relaxed_in": "r²SCAN", "starting_structure": "a measured one from the Crystallography Open Database"}, "ground_state": {"method": "r²SCAN", "program": "our DFT code", "energy_above_hull_meV_per_atom": 0, "magnetic_order": "none"}, "notes_on_the_results": {"notes": ["Aligned by the mean electrostatic potential, HSE06's valence-band top lies 0.73 eV below r²SCAN's, and its conduction-band bottom 0.31 eV above r²SCAN's, whose gap is 4.10 eV with the supercell's settings. These values leave out spin–orbit coupling, which narrows the ground state's gap by 0.03 eV. Unless it is said below, a deep level stays put while those edges move, so its depth changes by that edge's shift.", "The formation energies and levels are from single points in our DFT code with r²SCAN, at the same k-point, on the structures that VASP relaxed: the perfect cell's and the defect's at charges of +1, 0 and −1. The elements' energies are our DFT code's too, as the chemical potentials are. The structures, the spins, the orbitals that decide which states count and the relaxation that follows a capture are VASP's. So are r²SCAN's own gap and band edges above, and the energy by which the perfect crystal traps a carrier, which therefore compares only roughly with the energies here.", "At a charge of +1, it has 5 O at 1.74 to 1.95 Å, where Ta had 5 O at 1.81 to 2.02 Å. At a charge of 0, with one unpaired electron and 77% of the atoms' spin on one Mo, it has 5 O at 1.73 to 2.00 Å, where Ta had 5 O at 1.81 to 2.02 Å. At a charge of −1, with two unpaired electrons and 82% of the atoms' spin on one Mo, it has 5 O at 1.84 to 2.08 Å, where Ta had 5 O at 1.81 to 2.02 Å.", "At a charge of 0 the defect can capture a hole from the valence-band top, which frees 3.18 eV. The atoms then move, by 1.9 amu^½ Å in mass-weighted distance, and give 1.02 eV to phonons, so the emission peaks at 2.17 eV. Of that relaxation, 0.44 eV is the correction for the cell's size, mostly for the ions' polarisation beyond it. The motion and its forces are only those within the cell. By the forces that set off that motion, the phonons' mean energy is 87 meV, and so the Huang–Rhys factor is 12. That makes the band 0.70 eV wide at half its height in the cold, and 0.73 eV at 300 K. The two states' parabolas cross 1.2 eV up, which is the classical barrier to capture without light. Any error in HSE06's gap passes into these energies. Stiff modes rule the phonons' mean energy, so the Huang–Rhys factor is a lower bound. This isn't the light of a transition within Mo's own d or f shells, which wasn't calculated. The hole is taken from its band's edge, though by this method it first traps itself in this crystal, by 0.85 eV, which would lower the zero-phonon line by as much. In our tests in GaN, this method's emission peaks were 0.15 to 0.9 eV too low.", "O₂ is taken as no richer than at 1000 K and 1 bar, and all else is at 0 K. With the Fermi level less than 2.47 eV above the valence-band top, or less than 0.24 eV below the conduction-band bottom, its energy is below zero, so it would form until it had pushed the Fermi level back."]}, "run_times": {"this_property": ["Our DFT code, r²SCAN single point (20 atoms, 32 k-points): 14 s on 4 vCPUs (Intel Xeon 6975P-C).", "Our DFT code, HSE06 single point with band energies (20 atoms, 18 k-points, bands at 4 k-points): 80 s on 16 vCPUs (AMD EPYC).", "Our DFT code, r²SCAN single point with band energies (20 atoms, 75 k-points, bands at 4 k-points): 17 s on 4 vCPUs (Intel Xeon Platinum 8488C).", "Our DFT code, r²SCAN DFPT Γ-point phonons, permittivity and Born charges with their ground state (20 atoms, 32 k-points, further k-points of its own for the field's response): 31 s on 16 vCPUs (AMD EPYC).", "pydefect, finite-size charge corrections, 15 runs: 2 to 4 s each on 4 vCPUs (AMD EPYC), summing to 44 s.", "Our DFT code, r²SCAN single point, 4 runs (60 atoms, 1 k-point): from 36 s to 1.9 min (spin-polarised, charged cell) on 4 vCPUs (Intel Xeon), summing to 5.0 min.", "Its runs, timed or not, include those on the perfect crystal, and any on an element, but not those behind its hull of competing phases."]}}